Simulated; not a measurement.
{"title": "SiH₃Cl(g) → SiH₂Cl* + H*, at the two atoms of one dimer (bare Si and bare Ge) on Si(001)-2×1", "sort": "dissociative adsorption", "process": "epitaxy on Si from the vapour, or its doping, pretreatment or contamination", "equation": "SiH₃Cl(g) → SiH₂Cl* + H*", "surface": "Si(001)-2×1: rows of dimers, eight to a cell. It is clean. The site is the two atoms of one dimer (Si and Ge), which are bare. In the equation, * marks a group on the surface.", "molecules": ["chlorosilane"], "series": [{"series": "dissociative adsorption, as the reaction changes (crystal: Si; face: (001)-2×1; cover of the other sites: none; at the two atoms of one dimer (bare Si and bare Ge))", "what_changes": "the reaction", "here": "SiH₃Cl(g) → SiH₂Cl* + H*"}, {"series": "dissociative adsorption, as the site's atoms change (reaction: SiH₃Cl(g) → SiH₂Cl* + H*; crystal: Si; face: (001)-2×1; cover of the other sites: none; site: the two atoms of one dimer)", "what_changes": "the site's atoms", "here": "at the two atoms of one dimer (bare Si and bare Ge)"}, {"series": "dissociative adsorption, as the cover of the other sites changes (reaction: SiH₃Cl(g) → SiH₂Cl* + H*; crystal: Si; face: (001)-2×1; at the two atoms of one dimer (bare Si and bare Ge))", "what_changes": "the cover of the other sites", "here": "none"}, {"series": "dissociative adsorption, as the site changes (reaction: SiH₃Cl(g) → SiH₂Cl* + H*; crystal: Si; face: (001)-2×1; cover of the other sites: none; site's atoms: Si and Ge)", "what_changes": "the site", "here": "at the two atoms of one dimer (bare Si and bare Ge)"}], "method": {"slab": "The slab has 7 atomic layers, and was built at the bulk's r²SCAN+rVV10 lattice constants. Its lowest two layers are held, as is the underside's ending of H. The top's reconstruction and cover were chosen, and weren't tested against others. For this record DFT relaxed all but the 64 held atoms of the slab's 144 (GeSi₁₁₁H₃₂), in a periodic cell of 15.37 by 15.37 Å at 90° (2.36 nm²) that is 25 Å high.", "dft": "Plane-wave PAW DFT in our DFT code, with a cutoff of 510 eV (around which the plane waves fade out), the single k-point (0.25, 0.25), Gaussian smearing of 0.02 eV and a dipole correction. Each gas is one molecule in a box, at the same cutoff. Structures were converged on r²SCAN+rVV10's own forces, to 0.03 eV/Å unless a doubt says otherwise, by our optimiser, in which a learned potential only chooses the next point. Each energy is then a single point with a search for lower electronic states, magnetic ones included. The values in HSE06-D3(BJ), rev-vdW-DF2 and RPBE are such single points on r²SCAN+rVV10's structures, and not those methods' own minima or saddles. RPBE has no dispersion term, so can put a state that dispersion binds, as it does a large adsorbed molecule, far too high.", "search": "Paths were searched with the potential PET-MAD (PET-MAD-S 1.6, learned from r²SCAN without spin), with D3(BJ) added. From 2 choices of reacting atoms it relaxed 236 poses with the bonds half made, tried to climb from 34 of them to saddles, and drove the bonds from 36 other starts, and found 18 paths, repeats included. The choices were of these sorts: SiH₂Cl goes to the Si atom and H to the Ge atom; SiH₂Cl goes to the Ge atom and H to the Si atom. Some of those tries were on this slab with its other bare atoms of group IV capped by H, since the potential can let them catch the fragments. A saddle from there was only a first guess on the bare slab. 5 of the lowest paths were then tried in DFT. The record gives one that runs downhill from the gas if there is one, and otherwise the lowest, preferring those without side reactions. Each saddle has a negative curvature in DFT, and was followed down on both sides. A lower path, or another reaction altogether, may exist. Any barrier between the gas and the path's start wasn't searched for in DFT.", "zero_point_terms": "They are harmonic, from the vibrations of 11 atoms at and around the reacting bonds, with all the others held. Each is for r²SCAN+rVV10's own states, and needn't suit a method whose value is between others.", "warnings": "The optimiser's points go through the program's interface for dynamics, which can warn of a trajectory's energy whenever the search jumps to an unrelated structure. A real change of electronic state at a given structure shows against its single point, and is then listed as a doubt."}, "known_errors": ["This sort of step missed our check against measurements. Against 3 measured activation energies of hydrides' and HCl's sticking on Si(001) and Ge(001), with zero-point terms added and the lowest of our mechanisms for each, r²SCAN+rVV10 was off by 0.33 eV on average (98% of their mean size), and too low in each. On the same structures the error was 0.26 eV (77%) in HSE06-D3(BJ), 0.21 eV (62%) in rev-vdW-DF2, 0.19 eV (57%) in RPBE. An apparent activation energy of sticking is only a rough measure of the saddle's energy from the gas.", "In 94 random steps of this kind, a second search with two to four times the tries found a path more than 0.1 eV lower, or one with no barrier, in 6, where barriers averaged 1.0 eV. Six slower ones hadn't ended, and neither search can find a mechanism that wasn't among its routes.", "On our structures, mostly of non-metals, VASP's single points repeated 133 of r²SCAN+rVV10's barriers to 0.008 eV on average (1% of their mean size), and 159 reaction energies to 0.012 eV (1%). A finer k-mesh moved such values by under 0.01 eV on average (under 1%), and by 0.17 eV at most.", "Energies are electronic ones, extrapolated to no smearing, with no zero-point, thermal or entropy terms and no spin–orbit coupling. They hold for this slab and coverage, and the slab's size wasn't varied for this case."], "reacting_bonds": {"site_and_mechanism": "SiH₂Cl goes to the Ge atom and H to the Si atom", "bonds_to_form": ["Si145–Ge12", "H147–Si11"], "bonds_to_break": ["Si145–H147"]}, "outcome": "One saddle was found on the path.", "values": [{"quantity": "barrier", "definition": "The energy of the saddle less that of the path's start.", "eV": {"r²SCAN+rVV10": 0.25, "HSE06-D3(BJ)": 0.31, "rev-vdW-DF2": 0.34, "RPBE": 0.36}, "agreement": "The slab's 3 methods with dispersion span 0.09 eV, or 36% of r²SCAN+rVV10's value.", "zero_point_term_to_add_eV": {"r²SCAN+rVV10": -0.03}}, {"quantity": "saddle's energy from the gas", "definition": "The energy of the saddle less that of the reactants apart. It's negative where the saddle lies below the gas's level.", "eV": {"r²SCAN+rVV10": -0.25, "HSE06-D3(BJ)": -0.29, "rev-vdW-DF2": -0.09, "RPBE": 0.36}, "agreement": "The slab's 3 methods with dispersion agree on the sign, and span 0.20 eV, or 80% of r²SCAN+rVV10's value. RPBE, without dispersion, has the opposite sign to r²SCAN+rVV10.", "zero_point_term_to_add_eV": {"r²SCAN+rVV10": 0.0}}, {"quantity": "reverse barrier", "definition": "The energy of the saddle less that of the path's end.", "eV": {"r²SCAN+rVV10": 1.79, "HSE06-D3(BJ)": 1.85, "rev-vdW-DF2": 1.68, "RPBE": 1.61}, "agreement": "The slab's 3 methods with dispersion span 0.17 eV, or 9% of r²SCAN+rVV10's value.", "zero_point_term_to_add_eV": {"r²SCAN+rVV10": -0.04}}, {"quantity": "adsorption energy", "definition": "The energy of the path's start less that of the reactants apart. It's negative where the gas binds, before it reacts. Only places near the reacting sites were searched.", "eV": {"r²SCAN+rVV10": -0.5, "HSE06-D3(BJ)": -0.59, "rev-vdW-DF2": -0.42, "RPBE": 0.0}, "agreement": "The slab's 3 methods with dispersion agree on the sign, and span 0.17 eV, or 34% of r²SCAN+rVV10's value.", "zero_point_term_to_add_eV": {"r²SCAN+rVV10": 0.02}}, {"quantity": "reaction energy", "definition": "The energy of the path's end less that of the reactants apart. It's negative where the step releases energy. The product is the minimum in which this path ends, and may not be the lowest.", "eV": {"r²SCAN+rVV10": -2.04, "HSE06-D3(BJ)": -2.13, "rev-vdW-DF2": -1.76, "RPBE": -1.25}, "agreement": "The slab's 3 methods with dispersion agree on the sign, and span 0.37 eV, or 18% of r²SCAN+rVV10's value. RPBE, without dispersion, has the same sign as r²SCAN+rVV10.", "zero_point_term_to_add_eV": {"r²SCAN+rVV10": 0.04}}], "rate_constants": {"about": "log₁₀ of rates in s⁻¹ over one saddle at one site, by harmonic transition-state theory. Each takes its method's energies, and r²SCAN+rVV10's quantum vibrations of the atoms that the zero-point terms cover, with those under 50 cm⁻¹ raised to that. The spread is that of the methods with dispersion. It isn't the whole error, since tunnelling, other paths, anharmonic motion and the other atoms' entropy are left out. None is given where a barrier is too low for the theory, or from a molecule that the method binds by under 3kT. They haven't been checked against measurements, and aren't rates of growth or etching.", "tables": [{"of": "From the gas over the saddle. It's for a free site and an ideal gas at 1 Torr, and holds while adsorbed molecules mostly desorb again. None is given where they would mostly fill the site.", "rates": [{"celsius": 400, "log10_per_second": {"r²SCAN+rVV10": 3.1, "HSE06-D3(BJ)": 3.4, "rev-vdW-DF2": 1.9, "RPBE": -1.5}, "spread_in_decades": 1.5}, {"celsius": 600, "log10_per_second": {"r²SCAN+rVV10": 2.8, "HSE06-D3(BJ)": 3.0, "rev-vdW-DF2": 1.9, "RPBE": -0.7}, "spread_in_decades": 1.1}, {"celsius": 800, "log10_per_second": {"r²SCAN+rVV10": 2.7, "HSE06-D3(BJ)": 2.9, "rev-vdW-DF2": 1.9, "RPBE": -0.2}, "spread_in_decades": 1.0}, {"celsius": 1000, "log10_per_second": {"r²SCAN+rVV10": 2.6, "HSE06-D3(BJ)": 2.8, "rev-vdW-DF2": 2.0, "RPBE": 0.2}, "spread_in_decades": 0.8}]}, {"of": "From the path's start over the saddle. The molecule can desorb instead, so this doesn't rank gases by how readily they react.", "rates": [{"celsius": 400, "log10_per_second": {"r²SCAN+rVV10": 10.5, "HSE06-D3(BJ)": 10.0, "rev-vdW-DF2": 9.8, "RPBE": null}, "spread_in_decades": 0.7}, {"celsius": 600, "log10_per_second": {"r²SCAN+rVV10": 10.9, "HSE06-D3(BJ)": 10.5, "rev-vdW-DF2": 10.4, "RPBE": null}, "spread_in_decades": 0.5}, {"celsius": 800, "log10_per_second": {"r²SCAN+rVV10": 11.1, "HSE06-D3(BJ)": 10.8, "rev-vdW-DF2": 10.7, "RPBE": null}, "spread_in_decades": 0.4}, {"celsius": 1000, "log10_per_second": {"r²SCAN+rVV10": 11.3, "HSE06-D3(BJ)": 11.1, "rev-vdW-DF2": 10.9, "RPBE": null}, "spread_in_decades": 0.4}]}, {"of": "Backwards from the path's end over the saddle.", "rates": [{"celsius": 400, "log10_per_second": {"r²SCAN+rVV10": -0.4, "HSE06-D3(BJ)": -0.8, "rev-vdW-DF2": 0.4, "RPBE": 0.9}, "spread_in_decades": 1.2}, {"celsius": 600, "log10_per_second": {"r²SCAN+rVV10": 2.6, "HSE06-D3(BJ)": 2.3, "rev-vdW-DF2": 3.3, "RPBE": 3.7}, "spread_in_decades": 1.0}, {"celsius": 800, "log10_per_second": {"r²SCAN+rVV10": 4.5, "HSE06-D3(BJ)": 4.3, "rev-vdW-DF2": 5.1, "RPBE": 5.4}, "spread_in_decades": 0.8}, {"celsius": 1000, "log10_per_second": {"r²SCAN+rVV10": 5.8, "HSE06-D3(BJ)": 5.6, "rev-vdW-DF2": 6.3, "RPBE": 6.5}, "spread_in_decades": 0.7}]}]}, "notes": ["HSE06-D3(BJ)'s values are less sure, since the program warned of the surface before the step, the path's start, the saddle and the path's end (dispersion reference change)."], "states": {"about": "All of these are r²SCAN+rVV10's, unless a key names another method. An atom's number is its place in the cell, and a bonded neighbour is any atom within about 1.3 times the sum of the covalent radii, which at a saddle can be a mere contact. Energies count from the surface before the step, with any arriving gas far away. An imaginary wavenumber is from DFT's curvature along a direction that the optimiser's model gave, so its size is a lower limit. Stiff vibrations are the harmonic ones above 1300 cm⁻¹, of the atoms around the reacting bonds alone. Bader's charges are left out where their basins were doubtful, and on a slab with covalent bonds between like atoms, where their signs can mislead. Löwdin's are on another scale, and are too positive by the electrons that their orbitals miss, as their mean shows. A slab's gap and edges are those of the whole thin slab at its k-points, surface states and underside included, so they aren't the material's own. Those points omit Γ, so they can overstate even the slab's gap, and serve only to compare states. Where a molecule has no bound empty level, its LUMO is a state of its box. The dipole is the whole cell's, and is positive where its positive end is on top.", "in_order": [{"state": "the surface before the step", "is": "a minimum", "bonded_neighbours_Å": {"Si11": "Si23 2.33, Si27 2.33, Ge12 2.45", "Ge12": "Si11 2.45, Si24 2.47, Si28 2.47"}, "loewdin_charges_e": {"Si11": 0.27, "Ge12": -0.16, "mean of all atoms": 0.04}, "gap_eV": {"r²SCAN+rVV10": 0.59, "HSE06-D3(BJ)": 0.97}, "band_edges_from_the_vacuum_eV": {"r²SCAN+rVV10": {"highest_filled": -5.33, "lowest_empty": -4.74}, "HSE06-D3(BJ)": {"highest_filled": -5.49, "lowest_empty": -4.53}}, "dipole_e_Å": -0.3}, {"state": "the arriving gas", "is": "a molecule of SiH₃Cl", "lengths_Å": {"Si145–H147": 1.48}, "stiff_vibrations_per_cm": [2246, 2255, 2256], "bonded_neighbours_Å": {"Si145": "H148 1.48, H147 1.48, H149 1.48, Cl146 2.05", "H147": "Si145 1.48"}, "loewdin_charges_e": {"Si145": 0.8, "H147": -0.08, "mean of all atoms": 0.06}, "homo_lumo_gap_eV": {"r²SCAN+rVV10": 7.31, "HSE06-D3(BJ)": 7.88}}, {"state": "the path's start", "is": "a minimum", "energy_eV": -0.5, "lengths_Å": {"Si145–Ge12": 3.45, "H147–Si11": 1.75, "Si145–H147": 1.56}, "stiff_vibrations_per_cm": [1807, 2278, 2308], "bonded_neighbours_Å": {"Si11": "H147 1.75, Si23 2.35, Si27 2.35, Ge12 2.48", "Ge12": "Si28 2.47, Si24 2.47, Si11 2.48", "Si145": "H149 1.47, H148 1.47, H147 1.56, Cl146 2.04", "H147": "Si145 1.56, Si11 1.75"}, "loewdin_charges_e": {"Si11": 0.23, "Ge12": -0.21, "Si145": 0.85, "H147": -0.08, "mean of all atoms": 0.04}, "gap_eV": {"r²SCAN+rVV10": 0.64, "HSE06-D3(BJ)": 1.01}, "dipole_e_Å": -0.03}, {"state": "the saddle", "is": "a saddle", "energy_eV": -0.25, "lengths_Å": {"Si145–Ge12": 2.63, "H147–Si11": 1.57, "Si145–H147": 1.81}, "angles_deg": {"H147–Si145–Ge12": 85, "Si145–H147–Si11": 110}, "imaginary_wavenumber_per_cm": 128, "stiff_vibrations_per_cm": [1819, 2195, 2264], "bonded_neighbours_Å": {"Si11": "H147 1.57, Si23 2.35, Si27 2.36, Si145 2.77, Ge12 2.47", "Ge12": "Si24 2.42, Si28 2.43, Si11 2.47, Si145 2.63", "Si145": "H148 1.47, H149 1.48, H147 1.81, Cl146 2.10, Ge12 2.63, Si11 2.77", "H147": "Si11 1.57, Si145 1.81"}, "loewdin_charges_e": {"Si11": 0.2, "Ge12": -0.2, "Si145": 0.77, "H147": -0.04, "mean of all atoms": 0.04}, "gap_eV": {"r²SCAN+rVV10": 0.64, "HSE06-D3(BJ)": 1.02}, "dipole_e_Å": -0.36}, {"state": "the path's end", "is": "a minimum", "energy_eV": -2.04, "lengths_Å": {"Si145–Ge12": 2.37, "H147–Si11": 1.49, "Si145–H147": 4.17}, "stiff_vibrations_per_cm": [2163, 2198, 2232], "bonded_neighbours_Å": {"Si11": "H147 1.49, Si23 2.36, Si27 2.36, Ge12 2.45", "Ge12": "Si145 2.37, Si24 2.40, Si28 2.40, Si11 2.45", "Si145": "H148 1.48, H149 1.48, Cl146 2.07, Ge12 2.37", "H147": "Si11 1.49"}, "loewdin_charges_e": {"Si11": 0.19, "Ge12": -0.1, "Si145": 0.67, "H147": -0.04, "mean of all atoms": 0.04}, "gap_eV": {"r²SCAN+rVV10": 0.64, "HSE06-D3(BJ)": 1.02}, "dipole_e_Å": -0.25}]}, "structures": {"about": "Positions in Å of the reacting groups and the atoms that hold them, with the vacuum along +z. The slab is periodic in its plane, so two bonded atoms may be printed a cell apart. The minima and saddles are r²SCAN+rVV10's.", "the path's start": "Si11 8.57 7.69 14.67; Ge12 10.95 7.69 15.39; Si23 7.80 5.66 13.77; Si24 11.42 5.86 13.80; Si27 7.80 9.71 13.77; Si28 11.42 9.51 13.80; Si145 8.30 7.67 17.61; Cl146 6.61 7.64 18.74; H147 7.68 7.69 16.18; H148 9.04 8.92 17.81; H149 9.06 6.41 17.76", "the saddle": "Si11 8.48 7.69 14.74; Ge12 10.91 7.70 15.20; Si23 7.81 5.65 13.78; Si24 11.42 5.81 13.77; Si27 7.82 9.74 13.77; Si28 11.42 9.59 13.77; Si145 9.40 7.31 17.33; Cl146 7.73 6.69 18.43; H147 8.03 7.76 16.24; H148 9.77 8.60 17.93; H149 10.24 6.11 17.53", "the path's end": "Si11 8.31 7.68 14.98; Ge12 10.76 7.67 15.03; Si23 7.81 5.70 13.79; Si24 11.41 5.78 13.70; Si27 7.81 9.66 13.80; Si28 11.43 9.59 13.75; Si145 11.92 7.39 17.07; Cl146 11.95 5.36 17.49; H147 7.82 7.67 16.39; H148 11.31 8.08 18.23; H149 13.33 7.82 16.91"}, "run_times": ["relaxations with the learned potential PET-MAD and D3(BJ) (144 atoms): 45 s on 8 vCPUs (Intel Xeon).", "r²SCAN+rVV10 relaxation in our DFT code, with the learned potential PET-MAD choosing the steps, 5 runs (144 to 149 atoms): 54 to 205 s each on 16 vCPUs (AMD EPYC).", "r²SCAN+rVV10 single point in our DFT code, with a search for lower electronic states, 8 runs (144 to 149 atoms): 119 to 243 s each on 16 vCPUs (AMD EPYC).", "search for the step's paths with the learned potential PET-MAD and D3(BJ), 2 runs (149 to 163 atoms): 2,544 to 4,958 s each on 16 vCPUs (AMD EPYC, Intel Xeon).", "r²SCAN+rVV10 relaxation of a molecule in our DFT code, with the learned potential PET-MAD choosing the steps (5 atoms): 15 s on 8 vCPUs (AMD EPYC).", "r²SCAN+rVV10 single point of a molecule in our DFT code, with a search for lower electronic states (5 atoms): 17 s on 8 vCPUs (AMD EPYC).", "r²SCAN+rVV10 search for saddles and their ends in our DFT code, with the learned potential PET-MAD choosing the steps (149 atoms): 1,673 s on 16 vCPUs (AMD EPYC).", "rev-vdW-DF2 single point of a molecule in our DFT code, with a search for lower electronic states (5 atoms): 19 s on 8 vCPUs (AMD EPYC).", "RPBE single point of a molecule in our DFT code, with a search for lower electronic states (5 atoms): 10 s on 8 vCPUs (AMD EPYC).", "HSE06-D3(BJ) single point of a molecule in our DFT code, with a search for lower electronic states (5 atoms): 18 s on 8 vCPUs (AMD EPYC).", "rev-vdW-DF2 single point in our DFT code, with a search for lower electronic states (144 atoms): 67 s on 16 vCPUs (AMD EPYC).", "RPBE single point in our DFT code, with a search for lower electronic states (144 atoms): 48 s on 16 vCPUs (AMD EPYC).", "HSE06-D3(BJ) single point in our DFT code, with a search for lower electronic states (144 atoms): 21 s on one H200.", "rev-vdW-DF2 single points on 3 structures in our DFT code, with a search for lower electronic states (149 atoms): 232 s on 16 vCPUs (AMD EPYC).", "RPBE single points on 3 structures in our DFT code, with a search for lower electronic states (149 atoms): 268 s on 16 vCPUs (AMD EPYC).", "HSE06-D3(BJ) single points on 3 structures in our DFT code, with a search for lower electronic states (149 atoms): 73 s on one H200.", "r²SCAN+rVV10 force constants by finite differences in our DFT code, 4 runs (144 to 149 atoms): 310 to 1,097 s each on 16 vCPUs (AMD EPYC).", "r²SCAN+rVV10 force constants by finite differences in our DFT code (5 atoms): 81 s on 8 vCPUs (AMD EPYC)."]}